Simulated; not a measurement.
{"formula": "In2Ge2O7", "space_group": "Fd-3m", "property": "point defect", "of": {"defect": "interstitial In"}, "method": {"name": "HSE06 supercell at one k-point, with the atoms held where r²SCAN left them after a search in PBEsol, and corrected for its size", "program": "VASP 6.6.1, with our DFT code for the band gap and the permittivities, and pydefect 0.10.1 for the correction", "known_error": "This sort of defect wasn't checked systematically, but donors' levels deeper than 0.1 eV were 0.3 eV from measured ones on average, and anion vacancies' 0.5 eV."}, "notes": ["Charges from +3 to +1 were calculated, in a supercell of 88 atoms whose images lie 9.7 Å apart. There, at one mean-value k-point, away from Γ, VASP relaxed seven defect structures with PBEsol, and then, with r²SCAN, the best at each charge that the defect held. A relaxation stops, often at its first step in the second functional, once it is predicted to gain under 4 meV more in the first or 8 meV in the second, and that gain is counted. One that runs out of steps may have up to 50 meV left. The size correction (after Kumagai and Oba) uses a static permittivity of 19.8.", "Each charge's spin was chosen at a k-point that splits degenerate levels, and in PBEsol unless another came close there, so a higher one may be the true one. Only its likeliest places were calculated, so a lower one may have been missed. Only the nearest neighbours are listed, so longer bonds may be left out.", "The remaining notes are on the crystal's structure and ground state.", "The gap of an oxide of Zn, Cd, In or tetravalent Sn in r²SCAN is often half the real one."], "caution": "Some of these results are doubtful; see the notes after them.", "structure": {"origin_choice": 2, "cell": {"a": 9.738}, "sites": [["In", "16c", 0, 0, 0], ["Ge", "16d", 0.5, 0.5, 0.5], ["O", "8a", 0.125, 0.125, 0.125], ["O", "48f", 0.4214, 0.125, 0.125]], "relaxed_in": "r²SCAN", "starting_structure": "a calculated one from the Materials Project"}, "values": {"host_band_gap_eV": 3.09, "stable_charges": null, "transition_levels": [{"charges": "+3/+2", "above_valence_band_eV": null, "below_conduction_band_eV": null}, {"charges": "+2/+1", "above_valence_band_eV": null, "below_conduction_band_eV": null}, {"charges": "+1/0", "above_valence_band_eV": null, "below_conduction_band_eV": null}]}, "ground_state": {"method": "r²SCAN", "program": "our DFT code", "energy_above_hull_meV_per_atom": 0, "magnetic_order": "none"}, "notes_on_the_results": {"notes": ["VASP then ran HSE06 on three of the defect's structures and on the perfect cell, with the atoms held. Those are the states that were stable in r²SCAN or might become so, and the hybrid hasn't tested any other charge. The valence-band top is the perfect cell's highest level, moved by r²SCAN's step from its k-point to the true top, and the gap of 3.1 eV is HSE06's by our DFT code.", "A carrier that is widely spread in r²SCAN isn't shown to be localised in the hybrid. In so small a cell its exchange with itself and the size correction then make its level too deep, so that isn't settled.", "As the Fermi level rises through the gap, the defect's charge seems to go from +3 to +2, then +1, then 0. (+3/+2) isn't settled, and came out 3.04 eV above the valence-band top and 0.05 eV below the conduction-band bottom. (+2/+1) isn't settled: at a charge of +1, a further electron may well be held like the one before it, but this method can't show by how much. (+1/0) isn't settled: at a charge of +1, a further electron may well be held like the one before it, but this method can't show by how much. It isn't known whether the defect can turn negative.", "Counting from the valence-band top, the study from r²SCAN's energies, in the same gap, has (+3/+2) not settled; (+2/+1) not settled; (+1/0) shallow, under 0.01 eV from the conduction-band bottom by a hydrogen-like model. Not all of that study's levels are settled.", "At a charge of +3, it has 7 O at 2.12 to 2.23 Å. At a charge of +2, with one unpaired electron, it has 7 O at 2.13 to 2.29 Å.", "At a charge of +2 the structure wasn't relaxed in the hybrid, and may spread the electron too far in so polar a crystal, so its level may be deeper.", "These further numbers aren't settled. By HSE06's own states, at +3, +2 and +1, (+2/+1) lies 0.01 eV inside the conduction band.", "HSE06 often makes so wide a gap too narrow, by a few tenths of an eV or, in the widest, by over 2 eV, so levels may lie further from one edge or both than is given, and one just inside the true gap may be missed."]}, "run_times": {"this_property": ["Our DFT code, r²SCAN single point (22 atoms, 4×4×4 k-mesh): 5 s on 4 vCPUs (AMD EPYC 9R45).", "Our DFT code, HSE06 single point with band energies (22 atoms, 4×4×4 k-mesh, bands at 1 k-point): 37 s on 16 vCPUs (AMD EPYC).", "Our DFT code, r²SCAN single point with band energies (22 atoms, 5×5×5 k-mesh, bands at 4 k-points): 7 s on 4 vCPUs (AMD EPYC 9R45).", "Our DFT code, r²SCAN DFPT Γ-point phonons, permittivity and Born charges with their ground state (22 atoms, 4×4×4 k-mesh, further k-points of its own for the field's response): 2.2 min on 4 vCPUs (Intel Xeon).", "pydefect, finite-size charge corrections, 20 runs: 2 to 8 s each on 4 vCPUs (AMD EPYC), summing to 61 s.", "Its runs, timed or not, include those on the perfect crystal, and the semilocal search for the defect's structures."]}}